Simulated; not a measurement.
{"formula": "RbTl2InCl4", "space_group": "P2/m", "property": "electric field gradients and quadrupole couplings", "method": {"name": "r²SCAN+rVV10", "program": "dft", "known_error": "In our tests on 74 crystals, 83 quadrupole couplings of various elements lay typically 10% from the measured ones, and within 25% four times in five, though small ones can be far off."}, "notes": ["The gradients are for atoms at rest. Vzz is the tensor's principal value of largest size. A coupling is the size of eQVzz/h, for the isotope's tabulated quadrupole moment Q (Stone, IAEA, INDC(NDS)-0833, 2021). A site's number counts its element's sites in the structure's order.", "Spin–orbit coupling is left out, which can move the gradients at and beside Tl and In. In our tests it moved some heavy elements' by next to nothing, and Bi's in Bi₂Se₃ by over half.", "We haven't compared a gradient at Tl1 and Tl2 with measurement, so the known error doesn't cover it.", "The remaining notes are on the crystal's structure and ground state.", "Without spin–orbit coupling, the gap in r²SCAN+rVV10 of a halide of Tl or Pb is typically about 10% too narrow.", "With spin–orbit coupling a gap in r²SCAN+rVV10 is usually too narrow, so it needn't be nearer the real one than the gap without."], "caution": "Some of these results are doubtful; see the notes after them.", "structure": {"cell": {"a": 7.829, "b": 4.527, "c": 7.831, "beta": 109.47}, "sites": [["Rb", "1a", 0, 0, 0], ["Tl", "1e", 0.5, 0.5, 0], ["Tl", "1g", 0.5, 0, 0.5], ["In", "1f", 0, 0.5, 0.5], ["Cl", "2m", 0.2495, 0, 0.7478], ["Cl", "2n", 0.2515, 0.5, 0.2532]], "relaxed_in": "r²SCAN+rVV10", "starting_structure": "a calculated one from the Alexandria database"}, "values": {"sites": {"Rb": {"Vzz_1e21_V_per_m2": -0.33, "asymmetry": 0.8, "isotope": "87Rb", "quadrupole_coupling_size_MHz": 1.05, "highest_NQR_line_MHz": 0.58}, "Tl1": {"Vzz_1e21_V_per_m2": -0.47, "asymmetry": 0.03}, "Tl2": {"Vzz_1e21_V_per_m2": -0.49, "asymmetry": 0.92}, "In": {"Vzz_1e21_V_per_m2": -0.24, "asymmetry": 0.51, "isotope": "115In", "quadrupole_coupling_size_MHz": 4.57, "highest_NQR_line_MHz": 0.746}, "Cl1": {"Vzz_1e21_V_per_m2": -1.82, "asymmetry": 0.01, "Vzz_axis": "along its bonds to Rb and Tl", "isotope": "35Cl", "quadrupole_coupling_size_MHz": 3.59, "highest_NQR_line_MHz": 1.8}, "Cl2": {"Vzz_1e21_V_per_m2": 1.87, "asymmetry": 0.05, "Vzz_axis": "along its bonds to In and Tl", "isotope": "35Cl", "quadrupole_coupling_size_MHz": 3.69, "highest_NQR_line_MHz": 1.85}}}, "ground_state": {"method": "r²SCAN+rVV10", "program": "dft", "energy_above_hull_meV_per_atom": 71, "magnetic_order": "none"}, "notes_on_the_results": {"notes": ["By Löwdin's projections, Cl1's p orbital along the axis of Vzz holds 1.87 electrons, and the two across it 1.81 each on average; Cl2's p orbital along the axis of Vzz holds 1.81 electrons, and the two across it 1.87 each on average. These counts move charge from anions to cations, so they compare only between sites with like neighbours, and to about 0.03 electron. In our tests an imbalance of under 0.2 electron followed the gradient poorly.", "Where the asymmetry is near 1, Vzz's sign and axis say little."]}, "run_times": {"this_property": ["r²SCAN+rVV10 single point with electric field gradients (8 atoms, 128 k-points): 34 s on 4 vCPUs (Intel Xeon).", "r²SCAN+rVV10 single point (8 atoms, 128 k-points): 32 s on 4 vCPUs (Intel Xeon).", "Together these used 4.4 vCPU-minutes."]}}